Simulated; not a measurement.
{"formula": "Sc2O2S", "space_group": "P6_3/mmc", "property": "point defect", "of": {"defect": "Zr on Sc's site"}, "method": {"name": "r²SCAN supercell at one k-point, searched from several starting structures in PBEsol, corrected for its size, and set against HSE06's band edges", "program": "VASP 6.6.1, with our DFT code for the band edges and the permittivity, and pydefect 0.10.1 for the correction", "known_error": "Twenty donors' levels were 0.15 eV from measured ones on average, but the seven deeper than 0.1 eV were 0.4 off and the worst 1.4; formation energies were 0.5 eV off for Schottky and Frenkel pairs, nearly all in halides, and a like calculation of neutral oxygen vacancies was 0.8 eV off."}, "notes": ["Charges from +1 to −1 were calculated, in a supercell of 90 atoms whose images lie 10.6 Å apart. There, at one mean-value k-point, away from Γ, VASP relaxed ten defect structures with PBEsol, and then, with r²SCAN, the best at each charge that the defect held. A relaxation stops, often at its first step in the second functional, once it is predicted to gain under 4 meV more in the first or 8 meV in the second, and that gain is counted. One that runs out of steps may have up to 50 meV left. The size correction (after Kumagai and Oba) uses a static permittivity of 15.2 to 19.6 by axis.", "Each charge's spin was chosen at a k-point that splits degenerate levels, and in PBEsol unless another came close there, so a higher one may be the true one. Only the nearest neighbours are listed, so longer bonds may be left out. HSE06 often makes so wide a gap too narrow, by a few tenths of an eV or, in the widest, by over 2 eV, so levels may lie further from one edge or both than is given, and one just inside the true gap may be missed. The edges' error also passes into the formation energies of charged states, and of those with a shallow or localised carrier.", "The remaining notes are on the crystal's structure and ground state.", "The gap in r²SCAN is typically 20 to 30% too narrow, by our tests."], "caution": "Some of these results are doubtful; see the notes after them.", "values": {"host_band_gap_eV": 3.18, "stable_charges": [1], "further_charges_may_be_stable": true, "transition_levels": [], "formation_energy_with_fermi_level_at_valence_band_top_eV": {"+1": -2.18}, "formation_energy_with_fermi_level_in_mid_gap_eV": -0.59, "growth_for_these_energies": {"favours_the_defect": "most", "chemical_potentials_from_elements_at_0_K_eV": {"Zr": -1.41, "Sc": -2.28}, "in_equilibrium_with": ["solid ZrO₂ from the Materials Project", "solid ZrS (structure by analogy)"]}}, "structure": {"cell": {"a": 3.528, "c": 12.543}, "sites": [["Sc", "4f", "1/3", "2/3", 0.1065], ["O", "4f", "1/3", "2/3", 0.5652], ["S", "2b", 0, 0, 0.25]], "relaxed_in": "r²SCAN", "starting_structure": "a measured one from the Crystallography Open Database"}, "ground_state": {"method": "r²SCAN", "program": "our DFT code", "energy_above_hull_meV_per_atom": 0, "magnetic_order": "none"}, "notes_on_the_results": {"notes": ["Aligned by the mean electrostatic potential, HSE06's valence-band top lies 0.35 eV below r²SCAN's, and its conduction-band bottom 0.47 eV above r²SCAN's, whose gap is 2.36 eV with the supercell's settings. Unless it is said below, a deep level stays put while those edges move, so its depth changes by that edge's shift.", "At a charge of +1, it has 4 O at 2.08 to 2.15 Å and 3 S at 2.69 Å, where Sc had 4 O at 2.10 to 2.15 Å and 3 S at 2.72 Å. At a charge of −1, it has 4 O at 2.10 to 2.18 Å and 3 S at 2.64 to 2.75 Å, where Sc had 4 O at 2.10 to 2.15 Å and 3 S at 2.72 Å.", "The following capture's numbers are only for information, and aren't settled, since the energy of one of its two charges isn't. At a charge of 0 the defect can capture a hole from the valence-band top, which frees 2.96 eV. The atoms then move, by 1.0 amu^½ Å in mass-weighted distance, and give 0.44 eV to phonons, so the emission peaks at 2.52 eV. Of that relaxation, 0.18 eV is the correction for the cell's size, mostly for the ions' polarisation beyond it. The motion and its forces are only those within the cell. By the forces that set off that motion, the phonons' mean energy is 62 meV, and so the Huang–Rhys factor is 7.1. That makes the band 0.39 eV wide at half its height in the cold, and 0.42 eV at 300 K. The two states' parabolas cross 3.6 eV up, which is the classical barrier to capture without light. Any error in HSE06's gap passes into these energies. This capture is at the level (+1/0), 2.96 eV above the valence-band top and 0.22 eV below the conduction-band bottom. That isn't among the levels above, since the state at a charge of 0 misses being stable by 0.08 eV where it comes nearest. In that state the electron traps itself. 26% of its orbital is on one Zr, with 20% in all on two Sc nearby. The Zr's 4 bonds to O, of 2.08 to 2.15 Å, lengthen by between 0.01 and 0.05 Å, and its 3 bonds to S, of 2.69 Å, change by between −0.04 and +0.03 Å.", "Where Zr has a partly filled d or f shell, its levels are less sure, since r²SCAN misplaces such a shell. At a charge of −1 the extra electrons spread widely from each of the search's usual starting structures that settled in PBEsol, whose conduction band lies too low. So four distorted starting structures were relaxed again at a k-point where that band lies 0.45 eV higher. The lowest structure that kept those electrons localised was relaxed in r²SCAN at the usual k-point, and kept them there too.", "At a charge of −1, but for the move of the conduction-band bottom to HSE06's, electrons are bound hardly more deeply than in the perfect crystal, if at all, and may lie on the host. So that charge isn't counted. Whether a charge more negative than +1 is stable isn't known, since that turns on an energy that this method can't give.", "These numbers aren't settled, and are only for information. With the Fermi level at the valence-band top, the formation energy came out at 0.78 eV at a charge of 0 and 3.58 eV at −1. Counted from the valence-band top, the runs put the level (+1/−1) at 2.88 eV.", "O₂ is taken as no richer than at 1000 K and 1 bar, and all else is at 0 K. With the Fermi level less than 2.18 eV above the valence-band top its energy is below zero, so it would form until it had pushed the Fermi level back."]}, "run_times": {"this_property": ["Our DFT code, r²SCAN single point (10 atoms, 98 k-points): 7 s on 4 vCPUs (AMD EPYC).", "Our DFT code, HSE06 single point with band energies (10 atoms, 98 k-points, bands at 1 k-point): 37 s on 16 vCPUs (AMD EPYC).", "Our DFT code, r²SCAN single point with band energies (10 atoms, 192 k-points, bands at 4 k-points): 7 s on 4 vCPUs (AMD EPYC).", "Our DFT code, r²SCAN DFPT Γ-point phonons, permittivity and Born charges with their ground state (10 atoms, 98 k-points, further k-points of its own for the field's response): 21 s on 16 vCPUs (AMD EPYC).", "pydefect, finite-size charge corrections, 17 runs: 2 to 3 s each on 4 vCPUs (AMD EPYC), summing to 38 s.", "Its runs, timed or not, include those on the perfect crystal, and any on an element, but not those behind its hull of competing phases."]}}